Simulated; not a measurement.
{"formula": "Na3FeIn2O6", "space_group": "C2/m", "property": "relaxed structure and formation energy", "method": {"name": "r²SCAN+U (U = 2.5 eV on Fe)", "program": "dft", "known_error": "On oxides and halides with a U in our tests, it missed measured formation enthalpies by 0.03 eV per atom and volumes by 1% on average. Its competing phases and elements may have used any of our builds. Put on one zero, their energies agreed within 0.13 meV per atom in nine of ten, but about one magnetic run in fifty ended in another state."}, "notes": ["A learned potential took the relaxation's first steps, and DFT finished it. No distortion of lower symmetry was looked for, except any that an order of spins or orbitals brings, so the crystal may be unstable against one.", "The hull is built from a list of measured and predicted phases of these elements, in the same method. Most of those were relaxed by a learned potential and then loosely by DFT, which in a few left the potential's cell as it was.", "The energies of the metals with a U, and of O₂, F₂ and Cl₂, each have a shift that is fitted to measured formation enthalpies.", "A label such as Na1 counts that element's sites, in the structure's order.", "The formation energy is relative to bcc Na, Fe's fitted energy, tetragonal In and O₂'s fitted energy.", "Our list of phases has no other structure of this formula, so none was compared.", "Its gap is called direct or indirect in the zone of the magnetic cell, which is twice as large as the crystal's primitive cell and folds its bands.", "In our tests on oxides, the gap in r²SCAN with a U missed measured ones by 0.5 eV on average, and was about as often too wide as too narrow.", "r²SCAN+U can choose the wrong magnetic order, or give one to a crystal that really has none."], "values": {"formation_energy_eV_per_atom": -1.884, "energy_above_hull_meV_per_atom": 18, "band_gap_eV": 2.63, "gap_is_direct": false, "least_direct_gap_eV": 2.68, "density_g_per_cm3": 5.28, "volume_Å3_per_atom": 11.8, "magnetic_order": "antiferromagnetic", "kind_of_order_is_decided_in_this_method": true, "net_moment_μB_per_formula_unit": 0.0, "dimensions_of_bonding": 3, "is_polar": false, "nearest_neighbours_Å": {"Fe–O": 2.08, "In–O": 2.19, "Na–O": 2.37}, "neighbours": {"Na1": "6 O (4 at 2.38 and 2 at 2.48 Å) [NaO₆ octahedron, angles 79 to 101°]", "Na2": "6 O (2 at 2.37, 2 at 2.38 and 2 at 2.49 Å) [NaO₆ octahedron, angles 79 to 99°]", "Fe": "6 O (2 at 2.08 and 4 at 2.09 Å) [FeO₆ octahedron, angles 87 to 93°]", "In": "6 O (4 at 2.19 and 2 at 2.20 Å) [InO₆ octahedron, angles 81 to 96°]", "O1": "1 Fe at 2.08 Å, 2 In at 2.19 Å and 3 Na (2 at 2.37 and 1 at 2.48 Å)", "O2": "1 Fe at 2.09 Å, 2 In at 2.19 and 2.20 Å and 3 Na (2 at 2.38 and 1 at 2.49 Å)"}, "shortest_distances_of_other_pairs_Å": {"Na–Na": 3.13, "In–In": 3.17, "Fe–In": 3.17, "Na–Fe": 3.26, "Na–In": 3.27}, "lowest_mixture_of_other_formulas": [{"formula": "NaInO2", "space_group": "R-3m", "share_of_atoms": 0.667, "formation_energy_eV_per_atom": -1.954, "structure_is_from": "the Materials Project"}, {"formula": "NaFeO2", "space_group": "R-3m", "share_of_atoms": 0.333, "formation_energy_eV_per_atom": -1.797, "structure_is_from": "the Materials Project"}], "energy_above_that_mixture_meV_per_atom": 18}, "structure": {"cell": {"a": 5.499, "b": 9.527, "c": 5.71, "beta": 108.72}, "sites": [["Na", "2a", 0, 0, 0], ["Na", "4g", 0, 0.3357, 0], ["Fe", "2d", 0, 0.5, 0.5], ["In", "4h", 0, 0.1668, 0.5], ["O", "4i", 0.2516, 0, 0.7082], ["O", "8j", 0.2292, 0.3408, 0.7106]], "relaxed_in": "r²SCAN+U (U = 2.5 eV on Fe)", "before_relaxation": {"source": "a calculated one from the Alexandria database", "space_group": "C2/m", "cell": {"a": 5.566, "b": 9.645, "c": 5.806, "beta": 108.63}, "sites": [["Na", "2a", 0, 0, 0], ["Na", "4g", 0, 0.3358, 0], ["Fe", "2d", 0, 0.5, 0.5], ["In", "4h", 0, 0.1669, 0.5], ["O", "4i", 0.2528, 0, 0.7073], ["O", "8j", 0.2281, 0.3415, 0.7098]]}}, "notes_on_the_results": {"notes": ["Through its 6 O, each Na shares edges with 6 Na, 2 Fe and 4 In, and corners with 2 Fe and 4 In. Through its 6 O, Fe shares edges with 6 Na and 6 In, and corners with 6 Na. Through its 6 O, In shares edges with 6 Na, 3 Fe and 3 In, and corners with 6 Na.", "Occupations of the d shells' natural orbitals, out of 1 for each spin, with U = 2.5 eV on Fe: Fe, majority 1.00 × 3, 0.99 × 2 and minority 0.28 × 2, 0.07 × 3."]}, "run_times": {"relaxation_and_ground_state": ["The learned potential PET-OMat, first guess at the structure, which DFT may not use (12 atoms): 7 s on 4 vCPUs (AMD EPYC).", "r²SCAN+U single point, 6 runs (12 atoms): from 11 s (80 k-points, light settings) to 17 s (80 k-points, spin-polarised, light settings) on 4 vCPUs (Intel Xeon), summing to 95 s.", "r²SCAN+U single point, 8 runs (spin-polarised): from 7 s (24 atoms, 40 k-points, light settings) to 52 s (24 atoms, 144 k-points) on 16 vCPUs (Intel Xeon), summing to 2.4 min.", "r²SCAN+U relaxation (12 atoms, 4×4×4 k-mesh, spin-polarised, 6 steps): 12 s on 16 vCPUs (Intel Xeon).", "r²SCAN+U single point with band energies, 2 runs (24 atoms, 144 k-points, spin-polarised): 43 s (bands at 51 k-points) and 97 s (bands at 155 k-points) on 16 vCPUs (Intel Xeon).", "Together these used 85 vCPU-minutes."]}}